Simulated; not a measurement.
{"formula": "C26H22Bi2Br6S4", "space_group": "P-1", "property": "refractive index and optical absorption", "method": {"name": "r²SCAN with spin–orbit coupling, by independent particles, with the shift that would give HSE06's gap without the coupling, and without excitons, local fields or phonons", "program": "dft", "known_error": "In our tests it missed 15 measured gaps of compounds of Tl, Pb or Bi by 0.4 eV on average, mostly too low, and eight refractive indices were 4% too high."}, "notes": ["Each transition is smeared by 0.1 eV, which limits how well an onset is placed.", "Local fields would lower the index and the absorption most for light polarised perpendicular to its layers. In our tests on four layered semiconductors, that index less the one within the layers was 0.2 to 0.6 too high, so a large birefringence may be half the real one, and a small one many times too small or of the wrong sign.", "The remaining notes are on the crystal's structure and ground state.", "Without spin–orbit coupling, the gap in r²SCAN+rVV10 of a compound of Pb, Bi or Po can be far wider than the real one, as it is in PbTe and Bi₂Te₃.", "With spin–orbit coupling a gap in r²SCAN+rVV10 is usually too narrow, so it needn't be nearer the real one than the gap without."], "structure": {"cell": {"a": 6.835, "b": 9.502, "c": 13.503, "alpha": 78.51, "beta": 89.01, "gamma": 71.33}, "sites": [["C", "2i", 0.0641, 0.4582, 0.1022], ["C", "2i", 0.1005, 0.0164, 0.1581], ["C", "2i", 0.0886, 0.5894, 0.9316], ["C", "2i", 0.1082, 0.1956, 0.7976], ["C", "2i", 0.1545, 0.5495, 0.0344], ["C", "2i", 0.1714, 0.308, 0.7339], ["C", "2i", 0.2054, 0.5241, 0.3726], ["C", "2i", 0.1936, 0.1393, 0.896], ["C", "2i", 0.3051, 0.6032, 0.0692], ["C", "2i", 0.3255, 0.3556, 0.7672], ["C", "2i", 0.3441, 0.1895, 0.9302], ["C", "2i", 0.4151, 0.2965, 0.8659], ["C", "2i", 0.4324, 0.6514, 0.0994], ["Bi", "2i", 0.2332, 1.0066, 0.5958], ["H", "2i", 0.0489, 0.902, 0.8715], ["H", "2i", 0.1137, 0.4266, 0.1816], ["H", "2i", 0.1626, 0.6553, 0.8783], ["H", "2i", 0.1883, 0.9641, 0.0993], ["H", "2i", 0.144, 0.0547, 0.946], ["H", "2i", 0.1904, 0.0718, 0.1929], ["H", "2i", 0.23, 0.4028, 0.3857], ["H", "2i", 0.2449, 0.5648, 0.2963], ["H", "2i", 0.2991, 0.548, 0.4274], ["H", "2i", 0.3727, 0.4422, 0.7175], ["H", "2i", 0.4078, 0.1469, 1.0075], ["S", "2i", 0.0709, 0.8691, 0.2566], ["S", "2i", 0.0653, 0.3785, 0.6083], ["Br", "2i", 0.0054, 0.8073, 0.6082], ["Br", "2i", 0.4569, 0.8295, 0.4587], ["Br", "2i", 0.4633, 0.8251, 0.7614]], "relaxed_in": "r²SCAN+rVV10", "starting_structure": "a measured one from the Crystallography Open Database"}, "values": {"refractive_index_at_long_wavelengths": 2.18, "electronic_permittivity": 4.74, "refractive_index_at_589_nm": 2.56, "refractive_index_at_589_nm_by_polarisation": {"at 46° from b": 2.1, "at 34° from c": 2.26, "at 42° from a": 3.19}, "birefringence_at_long_wavelengths": 0.593, "birefringence_at_589_nm": 1.087, "abbe_number": null, "onset_of_direct_absorption_at_1_per_μm_eV": 2.21, "onset_above_band_gap_eV": 0.03, "onset_of_direct_absorption_at_10_per_μm_eV": 2.67, "direct_absorption_at_589_nm_per_μm": 0, "efficiency_of_an_ideal_solar_cell_0.5_μm_thick_by_direct_absorption_percent": 17.6}, "ground_state": {"method": "r²SCAN+rVV10", "program": "dft", "energy_above_hull_meV_per_atom": 176, "magnetic_order": "none"}, "notes_on_the_results": {"notes": ["Every transition is moved up by 0.55 eV, which without the coupling would make the least direct gap 2.76 eV, as in HSE06. The coupling narrows r²SCAN's least direct gap by 0.55 eV, to 1.66 eV, which the shift makes 2.21 eV. It narrows r²SCAN's band gap by 0.55 eV, and the same change turns the 2.74 eV in HSE06 into 2.18 eV.", "Some polarisation reaches 1 per μm at 2.21 eV, and at 2.79 eV all of them do, a spread of 0.58 eV. The first polarisation lies at 41° from b and the last at 42° from c, 80° apart.", "Up to 9 eV, the mean ε₂, smoothed by 0.1 eV, has peaks of 1.0 at 2.3 eV, 6.3 at 3.0 eV, 4.1 at 6.0 eV and 2.5 at 7.7 eV.", "The mean index rises by 0.3627 from 656 to 486 nm, for an Abbe number of 4.3, which doesn't count, since the crystal absorbs at or near those wavelengths.", "Sunlight (AM1.5G) offers 10.9 mA/cm² above the band gap of 2.18 eV, of which a film 500 nm thick on a mirror, with no reflection at its front, absorbs 10.2. With only the radiative loss of a perfect absorber with that gap, a film's efficiency would be 17.6%.", "Without the coupling, by the same functional and shift, absorption would reach 1 per μm at 2.76 eV, which is 0.02 eV above its band gap of 2.74 eV; the spread between polarisations would be 0.69 eV; the index at 589 nm would be 2.39; the Abbe number would be 3.1; a film's efficiency would be 7.6%.", "HSE06's own gap with the coupling is 2.05 eV, where this spectrum takes 2.18."]}, "run_times": {"this_property": ["r²SCAN single point, 2 runs (60 atoms): 16 s (18 k-points) and 40 s (64 k-points) on 16 vCPUs (AMD EPYC).", "r²SCAN single point with band energies, 5 runs (60 atoms, 18 k-points): from 17 s (bands at 15 k-points) to 47 s (bands at 46 k-points) on 16 vCPUs (AMD EPYC), summing to 2.2 min.", "HSE06 single point with band energies (60 atoms, 12 k-points, bands at 10 k-points): 62 s on 32 vCPUs (AMD EPYC).", "r²SCAN+SOC single point with band energies (60 atoms, 18 k-points, with a search for the band edges over many further k-points): 51 s on 16 vCPUs (AMD EPYC).", "r²SCAN+SOC single point with independent-particle optics (60 atoms, 18 k-points, 144-point k-mesh for the optics, 350 empty bands): 79 min on 32 vCPUs (AMD EPYC).", "r²SCAN single point with independent-particle optics, 2 runs (60 atoms, 175 empty bands): 6.5 min (18 k-points, 144-point k-mesh for the optics) and 25 min (24 k-points, k·p interpolation between the k-points) on 16 vCPUs (AMD EPYC).", "Together these used 52 vCPU-hours."]}}